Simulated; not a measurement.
{"formula": "Mg2ZrIr2", "space_group": "Cmmm", "property": "optical response and colour of a metal", "method": {"name": "r²SCAN", "program": "dft", "known_error": "In our tests on 21 metals, its reflectance near 633 nm missed the measured one by 4 percentage points in the median, but by 19 to 28 in copper, TiN and AuAl₂, and in an earlier test by 38 in VN."}, "notes": ["The spectrum is that of independent particles, without local fields or spin–orbit coupling. The free electrons' damping isn't calculated, but taken as 0.1 eV. The transitions between bands are smeared by 0.1 eV, and their lifetimes, which would smooth peaks and dips, are left out.", "A reflectance is a flat surface's at normal incidence, and the colour is that of its mirror reflection in daylight. They and ε are means over polarisations. The film is free-standing and has that mean ε, and the sunlight is AM1.5G. The sphere is far smaller than the wavelength, and a value for a range is a mean over photon energy. The dip is the lowest clear local minimum from 390 to 750 nm, and its place is only rough.", "The lowest plasmon is taken as the first energy at which ε₁ rises through zero with an ε₂ under 2, or under 5 if that zero is sharp. The strongest peak of energy loss can lie far higher. Over 8 eV ε₁ often grazes zero, so the plasmon can be many eV wide, and another zero could have counted. Its energy hasn't been tested against measurement."], "structure": {"cell": {"a": 3.155, "b": 18.831, "c": 3.133}, "sites": [["Mg", "4i", 0, 0.1742, 0], ["Zr", "2a", 0, 0, 0], ["Ir", "4j", 0, 0.411, 0.5]], "relaxed_in": "r²SCAN", "starting_structure": "a calculated one from the Alexandria database"}, "values": {"unscreened_plasma_energy_of_free_electrons_eV": 4.45, "least_unscreened_plasma_energy_over_polarisations_eV": 2.9, "polarisation_of_plasmon_and_onset": "along b", "lowest_plasmon_eV": 11.82, "interband_onset_eV": null, "reflectance_percent": {"450 nm": 47, "550 nm": 62, "633 nm": 62, "650 nm": 62}, "permittivity_at_633_nm": {"ε1": -0.52, "ε2": 27}, "dip_in_reflectance": {"wavelength_nm": 430, "reflectance_percent": 44}, "interband_ε2": {"0.5 eV": 40, "0.75 eV": 25, "1 eV": 22, "1.25 eV": 25, "1.5 eV": 26, "2 eV": 26, "3 eV": 13, "5 eV": 10}, "plasmonic_quality_−ε1/ε2_at_633_nm": 0.02, "colour_CIELAB": {"L*": 82, "a*": -4, "b*": 12, "C*": 13}, "sunlight_absorbed_by_an_opaque_piece_percent": 40, "daylight_through_a_10_nm_film_percent": 20, "width_of_hyperbolic_range_eV": 0.09, "absorption_of_a_small_sphere_in_water_um2_per_um3": {"400 to 700 nm": 18, "700 to 1350 nm": 3.7}, "mean_interband_ε2_from_800_to_2500_nm": 26}, "ground_state": {"method": "r²SCAN", "program": "dft", "energy_above_hull_meV_per_atom": 103, "magnetic_order": "none"}, "notes_on_the_results": {"notes": ["The free electrons' plasma energy is 4.45 eV (2.9 along a, 6.3 along b and 3.4 along c). The plasmon is given for light polarised along b, where the crystal conducts best. That polarisation's ε₁ first rises through zero at 2.87 eV, but with an ε₂ of 7.0 that is too damped to count as a plasmon. The lowest zero that is sharp, or has little loss, is the plasmon at 11.82 eV.", "Up to 8 eV, the mean ε₂ of the transitions between bands has a local peak of 11 at 5.3 eV. For light polarised along b, the ε₂ of the transitions between bands is already over 1 at 0.3 eV, the lowest energy that is looked at, so no onset is given. A clear window, in which it stays under 1 just above the plasmon, is looked for only where the plasmon lies under 5 eV.", "At 633 nm, by axis, ε is 0.50 + 33i along a, −10 + 12i along b and 8.2 + 34i along c. Depending on the polarisation, it reflects 61% along a, 67% along b and 59% along c, a contrast of 8 points.", "The absorption of a small sphere of it in water has no strong, clear peak between 0.5 and 5 eV, but rises to 49 μm² per μm³ by 5 eV. The sphere's plasmon needs ε₁ near −3.5 and a small ε₂.", "From 1.03 eV to 1.12 eV the crystal is hyperbolic: ε₁ is negative for one polarisation and positive for another, and in both larger in size than ε₂. The loss matters least at 1.08 eV, where ε is 19 + 23i along a, −33 + 26i along b and 22 + 21i along c. Its lower end is set by the positive ε₁, and just beyond it ε is 19 + 20i along c. Its upper end is set by the positive ε₁, and just beyond it ε is 23 + 23i along c."]}, "run_times": {"this_property": ["r²SCAN single point with independent-particle optics (5 atoms, 630 k-points, 315-point k-mesh for the optics, 77 bands, k·p interpolation between the k-points): 33 s on 4 vCPUs (AMD EPYC)."]}}